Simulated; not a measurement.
{"formula": "AgNiCl2F3", "space_group": "C2/c", "property": "effective masses", "method": {"name": "r²SCAN+U without spin–orbit coupling or phonons, as the bare bands' conductivity masses, averaged over each edge's carriers at 300 K", "program": "The DFT code and BoltzTraP2 26.3.1"}, "notes": ["A carrier's mass is the harmonic mean over directions.", "The distance to the next band is the least at one k-point, among the states within 0.1 eV of the edge.", "The moments are held in their order, which a real crystal may have lost at 300 K. Another order, even of nearly the same energy, can halve or double a heavy mass.", "These masses can depend strongly on the U, and with the same U two codes differed by a quarter in one of our tests. Real carriers in such a crystal may hop as small polarons, which are left out.", "The remaining notes are on the crystal's structure and ground state.", "In our tests on five chlorides and bromides, the gap in r²SCAN with a U was up to 1.5 eV too narrow. We have tested no fluoride, whose gap may be several eV too narrow.", "r²SCAN+U can choose the wrong magnetic order, or give one to a crystal that really has none."], "caution": "Some of these results are doubtful; see the notes after them.", "structure": {"cell": {"a": 8.414, "b": 7.554, "c": 7.619, "beta": 103.27}, "sites": [["Ag", "4a", 0, 0, 0], ["Ni", "4b", 0, 0.5, 0], ["Cl", "8f", 0.2135, 0.0676, 0.3656], ["F", "4e", 0, 0.4463, 0.25], ["F", "8f", 0.0457, 0.2505, 0.9548]], "relaxed_in": "r²SCAN+U (U = 2.4 eV on Ni)", "starting_structure": "a calculated one, made by putting other elements into a structure from the Materials Project or the Crystallography Open Database and relaxing it with the learned potential PET-OMat"}, "values": {"electron_mass_mₑ": 4.2, "electron_masses_by_direction_mₑ": {"at 6° from [10−1]": 2.6, "along b": 4.0, "at 12° from [101]": 13}, "electron_density_of_states_mass_mₑ": 4.8, "effective_density_of_conduction_states_at_300_K_per_cm3": 2.6e+20, "distance_to_the_next_conduction_band_of_its_spin_eV": 0.0, "hole_mass_mₑ": 2.2, "hole_masses_by_direction_mₑ": {"along [101]": 1.2, "at 5° from [10−1]": 3.0, "along b": 5.9}, "hole_density_of_states_mass_mₑ": 2.8, "effective_density_of_valence_states_at_300_K_per_cm3": 1.2e+20, "distance_to_the_next_valence_band_of_its_spin_eV": 0.01}, "ground_state": {"method": "r²SCAN+U", "program": "dft", "energy_above_hull_meV_per_atom": 153, "magnetic_order": "antiferromagnetic"}, "notes_on_the_results": {"notes": ["The gap of these bands, 0.57 eV, is well under HSE06's, 1.47, but HSE06 can overstate the gaps of such compounds, so either may be the nearer.", "The real crystal may be a metal, without these band edges.", "The magnetic cell is twice as large as the crystal's primitive cell. That folds the bands, so the next band can be the same one, brought from another wavevector."], "on_the_method": {"known_error": "We have no test on magnets or on bands as narrow as its electrons', whose masses depend strongly on the functional and the U, and whose real carriers often hop as small polarons."}}, "run_times": {"this_property": ["r²SCAN+U single point with band energies, 8 runs (28 atoms, 96 k-points, spin-polarised): from 83 s (bands at 40 k-points) to 3.5 min (bands at 160 k-points) on 16 vCPUs (Intel Xeon), summing to 18 min.", "BoltzTraP2, band interpolation and Boltzmann transport (28 atoms, 22 bands, 542 irreducible k-points): 7 s on 4 vCPUs (AMD EPYC).", "Together these used 4.9 vCPU-hours."]}}